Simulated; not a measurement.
{"formula": "SrCo4In6", "space_group": "Fmm2", "property": "orbital make-up of the electronic states", "method": {"name": "r²SCAN, with Löwdin's projections of the states", "program": "our DFT code", "known_error": "In our tests on 61 crystals, our DFT code and VASP agreed within 0.05 eV on a centre and 1 point on a share nine times in ten, but another choice of orbitals often changes a share by 10 to 60% of itself, and typically moves a centre by 0.1 eV, or by 0.3 for an early metal's d and 0.7 for a metal's p."}, "notes": ["Our DFT code projects the states on free atoms' orbitals, made orthogonal by Löwdin's method, and our own script averages over energy, so counts and shares are approximate.", "A shell's centre is the mean energy of the middle 80% of its filled states, over all its element's atoms, and its marks are the means around their 10% and 90% points. Its count includes its share of the bonds, so a formally empty shell has one too.", "Energies are from the Fermi level, and states are counted down to −12 eV, or −17 for In 5s and In 5p. A shell may have gaps between its marks, so its centre is a mean and needn't be a level. Weight in a distant band can pull a mark far out, and the centre too.", "Densities of states are of both spins, and are converged to about 5%, except beside narrow peaks and in dips. Those at the Fermi level are averaged over about 0.1 eV, so beside a steep edge they take in its tail.", "The rest of the states lies in shells that aren't named, such as most elements' outer s, or in no orbital, as between the atoms. Most metals' empty p shells aren't projected on, so their neighbours' counts and shares take in part of that weight.", "The empty d shell of Sr is projected on for the shares, and not for the counts.", "The d shell of Sr is wide enough to take in part of the neighbours' states, so its weight at the Fermi level can be too high.", "These states are calculated without spin–orbit coupling, which would split In 5p.", "The remaining notes are on the crystal's structure and ground state.", "r²SCAN puts the magnetic metals Cr, Fe and Co too low in energy beside many of their compounds, so one that has been made can seem unstable, most of all where that element is among its competing phases.", "r²SCAN can give a metal moments that are too large, or that the real one lacks, and can choose the wrong order."], "values": {"filled_shells": {"Co 3d": {"electrons_per_atom": 7.8, "centre_eV": -2.38, "lower_mark_eV": -4.1, "upper_mark_eV": -0.8}, "In 5s": {"electrons_per_atom": 1.3, "centre_eV": -5.45, "lower_mark_eV": -8.2, "upper_mark_eV": -2.0}, "In 5p": {"electrons_per_atom": 2.2, "centre_eV": -2.95, "lower_mark_eV": -7.0, "upper_mark_eV": -0.6}}, "states_at_the_fermi_level_per_eV_per_atom": 0.15, "mean_states_per_eV_per_atom_in_ranges_from_the_fermi_level": {"−1.5 to 0 eV": 0.72, "−0.3 to 0 eV": 0.25, "0 to 0.3 eV": 0.21, "0 to 1.5 eV": 0.58}, "shares_at_the_fermi_level_percent": {"In 5p": 49, "Co 3d": 29, "Sr 4d": 11, "In 5s": 7, "the rest": 4}, "states_at_the_fermi_level_per_eV_per_atom_of_its_element": {"Sr 4d": 0.18, "Co 3d": 0.11, "In 5s": 0.017, "In 5p": 0.13}}, "structure": {"cell": {"a": 9.496, "b": 9.967, "c": 9.557}, "sites": [["Sr", "4a", 0, 0, 0], ["Co", "8c", 0, 0.1513, 0.4568], ["Co", "8d", 0.1358, 0, 0.5912], ["In", "8b", 0.25, 0.25, 0.0102], ["In", "8c", 0, 0.2106, 0.7303], ["In", "8d", 0.1806, 0, 0.3029]], "relaxed_in": "r²SCAN", "starting_structure": "a calculated one from the Alexandria database"}, "ground_state": {"method": "r²SCAN", "program": "our DFT code", "energy_above_hull_meV_per_atom": 103, "magnetic_order": "ferromagnetic", "kind_of_order_is_decided_in_this_method": false}, "notes_on_the_results": {"notes": ["Within 1.5 eV of the Fermi level the density of states, per eV and atom and averaged over about 0.1 eV, is highest (1.32) at −0.60 eV. It stays above half of that from −0.83 to −0.38 eV. Within 1.5 eV of the Fermi level it is lowest (0.13) at +0.05 eV.", "The remaining notes are on the crystal's structure and ground state.", "The crystal's relaxation began in space group I-42m with 11 atoms in the primitive cell, and didn't keep that symmetry."]}, "run_times": {"this_property": ["Our DFT code, r²SCAN single point with density of states, 2 runs (22 atoms, 100 k-points, 700-point k-mesh for the density of states, spin-polarised): 4.5 min each on 16 vCPUs (AMD EPYC).", "Of these, the runs added for the analysis of the shells used 71 vCPU-minutes.", "Of these, the runs added for the analysis of the Fermi level used 72 vCPU-minutes."]}}